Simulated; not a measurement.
{"material": "Ba₀.₅Sr₀.₅ZrO₃/PbSnO₃ on LaInO₃(001)", "family": "junctions of perovskite oxides", "design": {"substrate": "LaInO3", "face": "001", "first": "Ba0.5Sr0.5ZrO3", "second": "PbSnO3"}, "junction": "Ba₀.₅Sr₀.₅ZrO₃/PbSnO₃ on LaInO₃(001)", "structure": "perovskite", "substrate": "LaInO₃", "face": "(001)", "method": {"program": "dft", "version": "0.2.0 for most permittivities and relaxations of superlattices", "settings": "PAW at 520 eV. Each layer is relaxed in r²SCAN as a strained bulk crystal. Its band edges are those of a dielectric-dependent hybrid, which is PBE0 with its share of exact exchange set once to the inverse of the layer's electronic permittivity in r²SCAN. r²SCAN adds the shifts from a finer k-mesh and from spin–orbit coupling. The potentials at the atoms of an r²SCAN superlattice line up the two layers, whose middles are held while the interfaces relax, and the barriers are the mean of its two interfaces'."}, "check_against_measurements": {"summary": "The barrier for holes was compared with five measured junctions (Schafranek et al., 2011; Treske et al., 2015; Baniecki et al., 2017; Kim et al., 2019; Hoffmann et al., 2026), which are too few for a verdict. Two of the five are photoemission values that their authors think 0.3 and 0.4 eV too small, and two more junctions were left out since laboratories disagree. Its mean error was 0.58 eV in a value, more than the measured values' mean size of 0.34 eV, and 0.43 eV in a change between two junctions, which beats predicting no change (0.73 eV) only through one of the five. Two barriers calculated as 1.1 eV were measured as 0.16 and 0.30 eV, and one calculated as −0.54 eV as 0.15 eV. HSE06, which hadn't been chosen beforehand, did better on the same five, with 0.37 eV in a value and 0.16 eV in a change. The barrier for electrons did worse than predicting no change, with a mean error of 1.2 eV on six junctions, whose values were derived from valence offsets and gaps, or from tunnelling fits that their authors call underestimates (Kim et al., 2017 and 2019; Cho et al., 2021). Alloys and the gaps are unchecked.", "properties": {"barrier for holes": {"bar": "missed, with too few cases, an error in a change of 0.43 eV, against a bar of 0.35 and 0.73 for predicting no change, and an error in a value of 0.58 eV, against a bar of 0.17", "least_change_taken_as_resolved": "0.75 eV"}}, "failed": {"barrier for electrons": "an error in a change of 0.83 eV, against a bar of 0.13 and 0.27 for predicting no change"}}, "warnings": "An alloy is one small ordered cell, the interfaces are undoped, and the atoms don't vibrate. Whether a layer could be grown, or would relax its strain, separate or take another structure, is untested. Each bulk layer keeps a centre of inversion, so a ferroelectric is calculated unpolarised. The superlattice's free planes can polarise. In five junctions with a titanate, barring their moves in the plane changed the r²SCAN line-up by up to 0.05 eV. Relaxed in the DFT code's r²SCAN, eleven alloys' lattice constants lay from 0.1% below to 0.8% above the interpolated ones, so an alloy's strains can be out by that much. Two B cations in equal amounts are in rock-salt order, whose gap may be far from a random alloy's. The layers share an AO plane at one interface and a BO₂ plane at the other, and the barriers are the mean of the two. Those planes leave no charge even where the cations' valences differ, so any electron gas is left out.", "definitions": "The barrier for electrons is the second layer's conduction edge less the first's, and that for holes is the first's valence edge less the second's. Of the four methods, the last is the result, and the only one that the check against measurements speaks of. The substrate only sets the lattice in the plane. Strain is positive under tension, against a lattice that in an alloy is interpolated linearly between calculated ones.", "barriers_from_the_first_layer_into_the_second_eV": {"r²SCAN": {"electrons": -1.37, "holes": -0.414}, "HSE06": {"electrons": -1.506, "holes": -0.576}, "dielectric-dependent hybrid": {"electrons": -1.665, "holes": -0.829}, "that hybrid with spin–orbit coupling": {"electrons": -1.685, "holes": -0.813}}, "calculated_alignment": "straddling (type I)", "layers": [{"material": "Ba₀.₅Sr₀.₅ZrO₃", "is_an_ordered_model_of_an_alloy": true, "strains_along_the_cell_vectors_in_the_plane_percent": [-0.7, -0.7], "principal_strains_in_the_plane_percent": [-0.7, -0.7], "strain_along_the_growth_percent": 0.59, "mean_bonds_A": {"Zr–O": 2.097}, "mean_B_O_B_angles_degrees": {"in the plane": 163.2, "across the plane": 163.3}, "electronic_permittivity_r2scan": 4.37, "share_of_exact_exchange": 0.229, "orbitals_of_the_edges_r2scan": {"valence": {"O 2p": 0.996}, "conduction": {"O 2p": 0.02, "Zr 4d": 0.98}}, "gap_eV": {"r²SCAN": 3.956, "HSE06": 4.936, "dielectric-dependent hybrid": 5.497, "that hybrid with spin–orbit coupling": 5.492}, "structure_before_relaxing_A": {"symbols": ["O", "O", "O", "O", "O", "O", "O", "O", "O", "O", "O", "O", "Zr", "Zr", "Zr", "Zr", "Ba", "Sr", "Ba", "Sr"], "cell": [[5.839, 0.0, 0.0], [0.0, 5.839, 0.0], [0.0, 0.0, 8.349982]], "positions": [[1.313775, 1.605725, -0.208764], [4.233275, 1.313775, 0.208764], [1.605725, 4.525225, -0.208764], [4.525225, 4.233275, 0.208764], [0.29193, 0.0, 2.087496], [2.62757, 2.9195, 2.087496], [1.313775, 1.605725, 4.383755], [4.233275, 1.313775, 3.966227], [1.605725, 4.525225, 4.383755], [4.525225, 4.233275, 3.966227], [-0.29193, 0.0, 6.262487], [3.21143, 2.9195, 6.262487], [0.0, 0.0, 0.0], [2.9195, 2.9195, 0.0], [0.0, 0.0, 4.174991], [2.9195, 2.9195, 4.174991], [2.9195, 0.0, 2.087496], [0.0, 2.9195, 2.087496], [2.9195, 0.0, 6.262487], [0.0, 2.9195, 6.262487]]}, "structure_after_relaxing_A": {"symbols": ["O", "O", "O", "O", "O", "O", "O", "O", "O", "O", "O", "O", "Zr", "Zr", "Zr", "Zr", "Ba", "Sr", "Ba", "Sr"], "cell": [[5.839, 0.0, 0.0], [0.0, 5.839, 0.0], [0.0, 0.0, 8.363812]], "positions": [[1.278726, 1.64079, 8.062804], [4.227248, 1.307743, 0.002617], [1.611752, 4.531257, 8.361195], [4.560274, 4.19821, 0.301008], [0.168494, 0.256604, 2.090953], [2.659933, 2.754329, 2.090953], [1.278726, 1.64079, 4.482914], [4.227248, 1.307743, 4.179289], [1.611752, 4.531257, 4.184523], [4.560274, 4.19821, 3.880898], [5.670506, -0.256604, 6.272859], [3.179067, 3.084671, 6.272859], [0.0, 0.0, -0.0], [2.9195, 2.9195, -0.0], [0.0, 0.0, 4.181906], [2.9195, 2.9195, 4.181906], [2.961931, -0.043226, 2.090953], [0.05152, 2.866023, 2.090953], [2.877069, 0.043226, 6.272859], [-0.05152, 2.972977, 6.272859]]}}, {"material": "PbSnO₃", "is_an_ordered_model_of_an_alloy": false, "strains_along_the_cell_vectors_in_the_plane_percent": [1.39, 1.39], "principal_strains_in_the_plane_percent": [1.39, 1.39], "strain_along_the_growth_percent": -1.54, "mean_bonds_A": {"Sn–O": 2.076}, "mean_B_O_B_angles_degrees": {"in the plane": 161.4, "across the plane": 157.5}, "electronic_permittivity_r2scan": 5.59, "share_of_exact_exchange": 0.179, "orbitals_of_the_edges_r2scan": {"valence": {"O 2p": 0.751, "Pb 6s": 0.243}, "conduction": {"O 2s": 0.12, "O 2p": 0.286, "Sn 5s": 0.548, "Pb 6s": 0.044}}, "gap_eV": {"r²SCAN": 2.172, "HSE06": 2.854, "dielectric-dependent hybrid": 3.004, "that hybrid with spin–orbit coupling": 2.993}, "structure_before_relaxing_A": {"symbols": ["O", "O", "O", "O", "O", "O", "O", "O", "O", "O", "O", "O", "Sn", "Sn", "Sn", "Sn", "Pb", "Pb", "Pb", "Pb"], "cell": [[5.839, 0.0, 0.0], [0.0, 5.839, 0.0], [0.0, 0.0, 8.076867]], "positions": [[1.313775, 1.605725, -0.201933], [4.233275, 1.313775, 0.201933], [1.605725, 4.525225, -0.201933], [4.525225, 4.233275, 0.201933], [0.291934, 0.0, 2.019217], [2.627566, 2.9195, 2.019217], [1.313775, 1.605725, 4.240366], [4.233275, 1.313775, 3.8365], [1.605725, 4.525225, 4.240366], [4.525225, 4.233275, 3.8365], [-0.291934, 0.0, 6.05765], [3.211434, 2.9195, 6.05765], [0.0, 0.0, 0.0], [2.9195, 2.9195, 0.0], [0.0, 0.0, 4.038433], [2.9195, 2.9195, 4.038433], [2.9195, 0.0, 2.019217], [0.0, 2.9195, 2.019217], [2.9195, 0.0, 6.05765], [0.0, 2.9195, 6.05765]]}, "structure_after_relaxing_A": {"symbols": ["O", "O", "O", "O", "O", "O", "O", "O", "O", "O", "O", "O", "Sn", "Sn", "Sn", "Sn", "Pb", "Pb", "Pb", "Pb"], "cell": [[5.839, 0.0, 0.0], [0.0, 5.839, 0.0], [0.0, 0.0, 8.018838]], "positions": [[1.46049, 1.459138, 7.681251], [4.37999, 1.460362, 0.337587], [1.45901, 4.378638, 7.681251], [4.37851, 4.379862, 0.337587], [0.398458, -0.000984, 2.004709], [2.521042, 2.918516, 2.004709], [1.46049, 1.459138, 4.347006], [4.37999, 1.460362, 3.671832], [1.45901, 4.378638, 4.347006], [4.37851, 4.379862, 3.671832], [5.440542, 0.000984, 6.014128], [3.317958, 2.920484, 6.014128], [0.0, 0.0, -0.0], [2.9195, 2.9195, -0.0], [-0.0, 0.0, 4.009419], [2.9195, 2.9195, 4.009419], [3.017337, 0.001976, 2.004709], [-0.097837, 2.921476, 2.004709], [2.821663, -0.001976, 6.014128], [0.097837, 2.917524, 6.014128]]}}], "superlattice": {"thicknesses_A": {"Ba₀.₅Sr₀.₅ZrO₃": 23.0, "PbSnO₃": 26.1}, "atoms_held": [1, 3, 6, 8, 11, 14, 17, 20, 23, 26, 29, 31, 34, 36, 39, 42, 45, 48, 51, 53, 56, 59, 63, 66, 70, 73, 76, 79, 82, 85, 89, 92, 95, 98, 102, 105, 108, 111, 115, 118], "structure_before_relaxing_A": {"symbols": ["O", "O", "O", "O", "O", "O", "O", "O", "O", "O", "O", "O", "O", "O", "O", "O", "O", "O", "O", "O", "O", "O", "O", "O", "O", "O", "O", "O", "O", "O", "O", "O", "O", "Zr", "Zr", "Zr", "Zr", "Zr", "Zr", "Zr", "Zr", "Zr", "Zr", "Zr", "Ba", "Ba", "Ba", "Sr", "Sr", "Sr", "Ba", "Ba", "Sr", "Sr", "Sr", "O", "O", "O", "O", "O", "O", "O", "O", "O", "O", "O", "O", "O", "O", "O", "O", "O", "O", "O", "O", "O", "O", "O", "O", "O", "O", "O", "O", "O", "O", "O", "O", "O", "O", "O", "O", "O", "O", "O", "Sn", "Sn", "Sn", "Sn", "Sn", "Sn", "Sn", "Sn", "Sn", "Sn", "Sn", "Sn", "Sn", "Pb", "Pb", "Pb", "Pb", "Pb", "Pb", "Pb", "Pb", "Pb", "Pb", "Pb", "Pb", "Pb"], "cell": [[5.839, 0.0, 0.0], [0.0, 5.839, 0.0], [0.0, 0.0, 49.061706]], "positions": [[1.278726, 1.64079, 48.760698], [1.278726, 1.64079, 8.062804], [1.278726, 1.64079, 16.426616], [4.227248, 1.307743, 8.366429], [4.227248, 1.307743, 16.730241], [1.611752, 4.531257, 49.05909], [1.611752, 4.531257, 8.361195], [1.611752, 4.531257, 16.725007], [4.560274, 4.19821, 8.66482], [4.560274, 4.19821, 17.028632], [0.168494, 0.256604, 2.090953], [0.168494, 0.256604, 10.454765], [0.168494, 0.256604, 18.818577], [2.659933, 2.754329, 2.090953], [2.659933, 2.754329, 10.454765], [2.659933, 2.754329, 18.818577], [1.278726, 1.64079, 4.482914], [1.278726, 1.64079, 12.846726], [1.278726, 1.64079, 21.210538], [4.227248, 1.307743, 4.179289], [4.227248, 1.307743, 12.543101], [4.227248, 1.307743, 20.906913], [1.611752, 4.531257, 4.184523], [1.611752, 4.531257, 12.548335], [1.611752, 4.531257, 20.912147], [4.560274, 4.19821, 3.880898], [4.560274, 4.19821, 12.24471], [4.560274, 4.19821, 20.608522], [5.670506, 5.582396, 6.272859], [5.670506, 5.582396, 14.636671], [3.179067, 3.084671, 6.272859], [3.179067, 3.084671, 14.636671], [3.179067, 3.084671, 23.000483], [0.0, 0.0, -0.0], [0.0, 0.0, 8.363812], [0.0, 0.0, 16.727624], [2.9195, 2.9195, 8.363812], [2.9195, 2.9195, 16.727624], [0.0, 0.0, 4.181906], [0.0, 0.0, 12.545718], [0.0, 0.0, 20.90953], [2.9195, 2.9195, 4.181906], [2.9195, 2.9195, 12.545718], [2.9195, 2.9195, 20.90953], [2.961931, 5.795774, 2.090953], [2.961931, 5.795774, 10.454765], [2.961931, 5.795774, 18.818577], [0.05152, 2.866023, 2.090953], [0.05152, 2.866023, 10.454765], [0.05152, 2.866023, 18.818577], [2.877069, 0.043226, 6.272859], [2.877069, 0.043226, 14.636671], [5.78748, 2.972977, 6.272859], [5.78748, 2.972977, 14.636671], [5.78748, 2.972977, 23.000483], [1.46049, 1.459138, 24.667606], [1.46049, 1.459138, 32.686444], [1.46049, 1.459138, 40.705282], [4.37999, 1.460362, 25.34278], [4.37999, 1.460362, 33.361618], [4.37999, 1.460362, 41.380456], [4.37999, 1.460362, 0.337587], [1.45901, 4.378638, 24.667606], [1.45901, 4.378638, 32.686444], [1.45901, 4.378638, 40.705282], [4.37851, 4.379862, 25.34278], [4.37851, 4.379862, 33.361618], [4.37851, 4.379862, 41.380456], [4.37851, 4.379862, 0.337587], [0.398458, 5.838016, 27.009902], [0.398458, 5.838016, 35.02874], [0.398458, 5.838016, 43.047578], [2.521042, 2.918516, 27.009902], [2.521042, 2.918516, 35.02874], [2.521042, 2.918516, 43.047578], [1.46049, 1.459138, 29.352199], [1.46049, 1.459138, 37.371037], [1.46049, 1.459138, 45.389875], [4.37999, 1.460362, 28.677025], [4.37999, 1.460362, 36.695863], [4.37999, 1.460362, 44.714701], [1.45901, 4.378638, 29.352199], [1.45901, 4.378638, 37.371037], [1.45901, 4.378638, 45.389875], [4.37851, 4.379862, 28.677025], [4.37851, 4.379862, 36.695863], [4.37851, 4.379862, 44.714701], [5.440542, 0.000984, 23.000483], [5.440542, 0.000984, 31.019321], [5.440542, 0.000984, 39.038159], [5.440542, 0.000984, 47.056997], [3.317958, 2.920484, 31.019321], [3.317958, 2.920484, 39.038159], [3.317958, 2.920484, 47.056997], [0.0, 0.0, 25.005193], [0.0, 0.0, 33.024031], [0.0, 0.0, 41.042869], [2.9195, 2.9195, 25.005193], [2.9195, 2.9195, 33.024031], [2.9195, 2.9195, 41.042869], [2.9195, 2.9195, 0.0], [0.0, 0.0, 29.014612], [0.0, 0.0, 37.03345], [0.0, 0.0, 45.052288], [2.9195, 2.9195, 29.014612], [2.9195, 2.9195, 37.03345], [2.9195, 2.9195, 45.052288], [3.017337, 0.001976, 27.009902], [3.017337, 0.001976, 35.02874], [3.017337, 0.001976, 43.047578], [5.741163, 2.921476, 27.009902], [5.741163, 2.921476, 35.02874], [5.741163, 2.921476, 43.047578], [2.821663, 5.837024, 23.000483], [2.821663, 5.837024, 31.019321], [2.821663, 5.837024, 39.038159], [2.821663, 5.837024, 47.056997], [0.097837, 2.917524, 31.019321], [0.097837, 2.917524, 39.038159], [0.097837, 2.917524, 47.056997]]}, "structure_after_relaxing_A": {"symbols": ["O", "O", "O", "O", "O", "O", "O", "O", "O", "O", "O", "O", "O", "O", "O", "O", "O", "O", "O", "O", "O", "O", "O", "O", "O", "O", "O", "O", "O", "O", "O", "O", "O", "Zr", "Zr", "Zr", "Zr", "Zr", "Zr", "Zr", "Zr", "Zr", "Zr", "Zr", "Ba", "Ba", "Ba", "Sr", "Sr", "Sr", "Ba", "Ba", "Sr", "Sr", "Sr", "O", "O", "O", "O", "O", "O", "O", "O", "O", "O", "O", "O", "O", "O", "O", "O", "O", "O", "O", "O", "O", "O", "O", "O", "O", "O", "O", "O", "O", "O", "O", "O", "O", "O", "O", "O", "O", "O", "O", "Sn", "Sn", "Sn", "Sn", "Sn", "Sn", "Sn", "Sn", "Sn", "Sn", "Sn", "Sn", "Sn", "Pb", "Pb", "Pb", "Pb", "Pb", "Pb", "Pb", "Pb", "Pb", "Pb", "Pb", "Pb", "Pb"], "cell": [[5.839, 0.0, 0.0], [0.0, 5.839, 0.0], [0.0, 0.0, 49.061706]], "positions": [[1.396642, 1.569617, 48.884014], [1.278726, 1.64079, 8.062804], [1.27542, 1.634979, 16.435007], [4.227248, 1.307743, 8.366429], [4.235146, 1.312515, 16.795086], [1.59658, 4.477697, 48.959814], [1.611752, 4.531257, 8.361195], [1.620099, 4.535376, 16.662487], [4.560274, 4.19821, 8.66482], [4.556903, 4.18946, 17.016478], [0.230312, 0.150506, 2.114455], [0.168494, 0.256604, 10.454765], [0.232207, 0.167556, 18.817154], [2.601636, 2.843627, 2.104083], [2.659933, 2.754329, 10.454765], [2.602012, 2.849328, 18.822286], [1.274083, 1.633609, 4.473817], [1.278726, 1.64079, 12.846726], [1.268916, 1.670558, 21.1355], [4.235691, 1.313055, 4.117605], [4.227248, 1.307743, 12.543101], [4.265132, 1.342614, 20.734849], [1.615868, 4.533741, 4.274905], [1.611752, 4.531257, 12.548335], [1.655943, 4.569968, 21.095118], [4.557657, 4.187945, 3.909292], [4.560274, 4.19821, 12.24471], [4.586223, 4.191721, 20.594607], [5.646523, 5.596439, 6.282182], [5.670506, 5.582396, 14.636671], [3.190946, 3.055146, 6.273155], [3.179067, 3.084671, 14.636671], [3.28385, 3.096858, 22.975156], [-0.018697, -0.039962, 0.055485], [0.0, 0.0, 8.363812], [-0.000524, -0.023177, 16.729821], [2.9195, 2.9195, 8.363812], [2.903682, 2.916973, 16.725956], [-0.006466, -0.021674, 4.198657], [0.0, 0.0, 12.545718], [-0.006758, -0.00836, 20.906502], [2.90456, 2.92094, 4.188127], [2.9195, 2.9195, 12.545718], [2.927912, 2.880368, 20.898371], [2.930326, 5.793234, 2.102121], [2.961931, 5.795774, 10.454765], [2.950885, 5.763345, 18.823927], [-0.005238, 2.803807, 2.111767], [0.05152, 2.866023, 10.454765], [0.002095, 2.800725, 18.809854], [2.880506, 0.048462, 6.279292], [2.877069, 0.043226, 14.636671], [5.789673, 2.974433, 6.273097], [5.78748, 2.972977, 14.636671], [5.837567, 2.924215, 22.9595], [1.467901, 1.470773, 24.640055], [1.46049, 1.459138, 32.686444], [1.463989, 1.466549, 40.712799], [4.506514, 1.606577, 25.181493], [4.37999, 1.460362, 33.361618], [4.431136, 1.523547, 41.355561], [4.370207, 1.452774, 0.256898], [1.442743, 4.369966, 24.662457], [1.45901, 4.378638, 32.686444], [1.459004, 4.387809, 40.718952], [4.307163, 4.481498, 25.275634], [4.37851, 4.379862, 33.361618], [4.334745, 4.439197, 41.356532], [4.471299, 4.282621, 0.362193], [0.344296, 6.018736, 26.989302], [0.398458, 5.838016, 35.02874], [0.364309, 5.999144, 43.043201], [2.579411, 3.087417, 26.990015], [2.521042, 2.918516, 35.02874], [2.564457, 3.075607, 43.048392], [1.453565, 1.488649, 29.316128], [1.46049, 1.459138, 37.371037], [1.427547, 1.520176, 45.359439], [4.451307, 1.54952, 28.703378], [4.37999, 1.460362, 36.695863], [4.435412, 1.533902, 44.785924], [1.475092, 4.412417, 29.298207], [1.45901, 4.378638, 37.371037], [1.524819, 4.454103, 45.339723], [4.31263, 4.466995, 28.704706], [4.37851, 4.379862, 36.695863], [4.336082, 4.445477, 44.761101], [5.523236, -0.092329, 22.970845], [5.463473, 0.128809, 31.01314], [5.440542, 0.000984, 39.038159], [5.55872, 0.117239, 47.046573], [3.297834, 3.049845, 31.014697], [3.317958, 2.920484, 39.038159], [3.253689, 3.117539, 47.076734], [0.011182, 0.001951, 24.9711], [0.0, 0.0, 33.024031], [-0.006148, -0.007039, 41.035028], [2.909244, 2.894142, 24.968352], [2.9195, 2.9195, 33.024031], [2.926739, 2.909825, 41.037754], [2.94529, 2.895335, 0.063099], [-0.003176, -0.014228, 29.003952], [0.0, 0.0, 37.03345], [0.007183, -0.024779, 45.044318], [2.927097, 2.8962, 29.007746], [2.9195, 2.9195, 37.03345], [2.921708, 2.895669, 45.062628], [2.99758, -0.225676, 26.991457], [3.017337, 0.001976, 35.02874], [2.994628, -0.19869, 43.057937], [5.766356, 2.730179, 26.974243], [5.741163, 2.921476, 35.02874], [5.757293, 2.734896, 43.059011], [2.854503, 5.658655, 22.995225], [2.827405, 5.679559, 31.004666], [2.821663, 5.837024, 39.038159], [2.836991, 5.600135, 47.055022], [0.094191, 2.760454, 31.004499], [0.097837, 2.917524, 39.038159], [0.066036, 2.663119, 47.098497]]}}, "run_times": ["r²SCAN relaxation of a strained layer in the DFT code, 4 runs (20 atoms): 46 to 129 s each on 16 vCPUs (AMD EPYC, Intel Xeon).", "r²SCAN bands and permittivity of a strained layer in the DFT code, 2 runs (20 atoms): 107 to 223 s each on 16 vCPUs (Intel Xeon).", "r²SCAN, HSE06, dielectric-dependent hybrid and spin–orbit levels of a strained layer in the DFT code, 2 runs (20 atoms): 187 to 212 s each on 16 vCPUs (AMD EPYC, Intel Xeon).", "r²SCAN relaxation of the superlattice (120 atoms): 294 s on 16 vCPUs (AMD EPYC)."]}